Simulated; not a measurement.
{"formula": "La2Ni4SnSb3", "space_group": "P-4m2", "property": "optical response and colour of a metal", "method": {"name": "r²SCAN", "program": "dft", "known_error": "In our tests on 21 metals, its reflectance near 633 nm missed the measured one by 4 percentage points in the median, but by 19 to 28 in copper, TiN and AuAl₂, and in an earlier test by 38 in VN."}, "notes": ["The spectrum is that of independent particles, without local fields or spin–orbit coupling. The free electrons' damping isn't calculated, but taken as 0.1 eV. The transitions between bands are smeared by 0.1 eV, and their lifetimes, which would smooth peaks and dips, are left out.", "A reflectance is a flat surface's at normal incidence, and the colour is that of its mirror reflection in daylight. They and ε are means over polarisations. The film is free-standing and has that mean ε, and the sunlight is AM1.5G. The sphere is far smaller than the wavelength, and a value for a range is a mean over photon energy. The dip is the lowest clear local minimum from 390 to 750 nm, and its place is only rough.", "r²SCAN misplaces the f levels of La, so the transitions from or to them are unreliable.", "The lowest plasmon is taken as the first energy at which ε₁ rises through zero with an ε₂ under 2, or under 5 if that zero is sharp. The strongest peak of energy loss can lie far higher. Over 8 eV ε₁ often grazes zero, so the plasmon can be many eV wide, and another zero could have counted. Its energy hasn't been tested against measurement."], "structure": {"cell": {"a": 4.451, "c": 10.166}, "sites": [["La", "2g", 0, 0.5, 0.2388], ["Ni", "1a", 0, 0, 0], ["Ni", "1b", 0.5, 0.5, 0], ["Ni", "2g", 0, 0.5, 0.6252], ["Sn", "1c", 0.5, 0.5, 0.5], ["Sb", "1d", 0, 0, 0.5], ["Sb", "2g", 0, 0.5, 0.8742]], "relaxed_in": "r²SCAN", "starting_structure": "a calculated one from the Alexandria database"}, "values": {"unscreened_plasma_energy_of_free_electrons_eV": 3.99, "least_unscreened_plasma_energy_over_polarisations_eV": 3.3, "polarisation_of_plasmon_and_onset": "across c", "lowest_plasmon_eV": 14.81, "interband_onset_eV": null, "reflectance_percent": {"450 nm": 39, "550 nm": 46, "633 nm": 48, "650 nm": 49}, "permittivity_at_633_nm": {"ε1": 1.4, "ε2": 15}, "dip_in_reflectance": {"wavelength_nm": 440, "reflectance_percent": 39}, "interband_ε2": {"0.5 eV": 36, "0.75 eV": 27, "1 eV": 20, "1.25 eV": 18, "1.5 eV": 15, "2 eV": 15, "3 eV": 11, "5 eV": 9.1}, "colour_CIELAB": {"L*": 73, "a*": 0, "b*": 7, "C*": 7}, "sunlight_absorbed_by_an_opaque_piece_percent": 48, "daylight_through_a_10_nm_film_percent": 32, "width_of_hyperbolic_range_eV": 0.0, "absorption_of_a_small_sphere_in_water_um2_per_um3": {"400 to 700 nm": 17, "700 to 1350 nm": 7.8}, "mean_interband_ε2_from_800_to_2500_nm": 22}, "ground_state": {"method": "r²SCAN", "program": "dft", "energy_above_hull_meV_per_atom": 6, "magnetic_order": "none"}, "notes_on_the_results": {"notes": ["The free electrons' plasma energy is 3.99 eV (4.3 across c and 3.3 along c). The plasmon is given for light polarised across c, where the crystal conducts best. That polarisation's ε₁ first rises through zero at 1.47 eV, but with an ε₂ of 18 that is too damped to count as a plasmon. The lowest zero that is sharp, or has little loss, is the plasmon at 14.81 eV.", "Up to 8 eV, the mean ε₂ of the transitions between bands has local peaks of 13 at 3.8 eV and 11 at 5.3 eV. For light polarised across c, the ε₂ of the transitions between bands is already over 1 at 0.3 eV, the lowest energy that is looked at, so no onset is given. A clear window, in which it stays under 1 just above the plasmon, is looked for only where the plasmon lies under 5 eV.", "At 633 nm, by axis, ε is −1.3 + 16i across c and 6.8 + 13i along c. Depending on the polarisation, it reflects 52% across c and 41% along c, a contrast of 10 points by the unrounded values.", "The absorption of a small sphere of it in water has no strong, clear peak between 0.5 and 5 eV, but rises to 45 μm² per μm³ by 5 eV. The sphere's plasmon needs ε₁ near −3.5 and a small ε₂.", "From 1.75 eV to 2.30 eV, ε₁ is negative for one polarisation and positive for another, and that is the widest of several such stretches. But to count as hyperbolic it has to be larger in size than ε₂ in both, and no such range is 0.05 eV wide. Within that stretch it comes nearest at 1.88 eV, where ε is −1.6 + 17i across c and 6.6 + 12i along c."]}, "run_times": {"this_property": ["r²SCAN single point with independent-particle optics (10 atoms, 294 k-points, 147-point k-mesh for the optics, 180 bands, k·p interpolation between the k-points): 2.2 min on 4 vCPUs (AMD EPYC)."]}}